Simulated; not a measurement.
{"formula": "Au8Ga2Si", "space_group": "C2/m", "property": "band gap", "method": {"name": "HSE06, without phonons or spin–orbit coupling", "program": "dft", "known_error": "In our tests HSE06 closed several narrow gaps, of up to 0.3 eV, and an optical one of 0.75 eV. A zero can also be false where the real crystal has a lower symmetry."}, "caution": "The crystal's structure or ground state is in some doubt; see the notes after the results.", "values": {"band_gap_eV": 0.0, "band_gap_with_spin_orbit_eV": null}, "structure": {"cell": {"a": 16.565, "b": 3.583, "c": 6.825, "beta": 101.91}, "sites": [["Au", "4i", 0.0914, 0, 0.5616], ["Au", "4i", 0.1512, 0, 0.9771], ["Au", "4i", 0.2797, 0, 0.3124], ["Au", "4i", 0.4926, 0, 0.7411], ["Ga", "4i", 0.3358, 0, 0.7194], ["Si", "2a", 0, 0, 0]], "relaxed_in": "r²SCAN", "starting_structure": "a calculated one from the Alexandria database"}, "ground_state": {"method": "r²SCAN", "program": "dft", "energy_above_hull_meV_per_atom": 61, "band_gap_eV": 0.0, "band_gap_with_spin_orbit_eV": 0.0, "magnetic_order": "none"}, "notes_on_the_results": {"notes": ["HSE06 with spin–orbit coupling wasn't run, since so plain a metal would have no gap with it either.", "The remaining notes are on the crystal's structure and ground state.", "Started from a learned potential's guess instead, DFT relaxes the crystal into another form, with space group C2/m and 17.99 Å³ per atom, which is 22 meV per atom lower, and which the energy above the hull doesn't count."]}, "run_times": {"this_property": ["HSE06 single point with band energies (11 atoms, 80 k-points, bands at 9 k-points): 50 s on 16 vCPUs (Intel Xeon)."]}}